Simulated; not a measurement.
{"formula": "CdS", "space_group": "F-43m", "property": "a dopant's or impurity's charge states, levels and formation energy", "of": {"defect": "interstitial H"}, "series": ["Guests between the atoms in CdS (F-43m)", "H between the atoms in different crystals"], "results": {"r²SCAN": {"method": {"name": "r²SCAN supercell at one k-point, searched from several starting structures in PBEsol, corrected for its size, and set against HSE06's band edges, with the energies of the states that are stable or nearly so from a larger supercell of 128 atoms", "program": "VASP 6.6.1 for the supercells and the alignment of the band edges, and our DFT code for the host's permittivities, gap in HSE06 and competing phases, with our own scripts for the search, the relaxations and the size correction", "known_error": "As it's run here, 10 levels of interstitial hydrogen were 0.07 eV from measured ones on average, or 25% of their mean depth, and mostly too deep. The tests of the method as it's run here weren't blind: the calculation, and our rules for which values count, were refined after results on those cases had been seen, though nothing was fitted to them. With earlier builds and no larger supercell, a blind test passed our mark on hydrogen in eight semiconductors, whose depths were 0.07 eV from measured ones on average (17% of the mean depth). Formation energies were checked only for 8 interstitial 3d metals in Si, and were 0.43 eV (16%) from measured ones on average, and mostly too low.", "formation_energies": "They are VASP's, all lowered by 0.01 eV, which is our DFT code's difference from it on single points at a charge of +1, each with its own elements. That is because VASP's PAW files here are lighter."}, "values": {"host_band_gap_in_HSE06_eV": 2.11, "stable_charges": [1, -1], "further_charges_may_be_stable": true, "transition_levels": [{"charges": "+1/-1", "above_valence_band_eV": 2.04, "below_conduction_band_eV": 0.06}], "formation_energy_with_fermi_level_at_valence_band_top_eV": {"+1": 0.15, "-1": 4.23}, "formation_energy_with_fermi_level_in_mid_gap_eV": 1.2, "growth_for_these_energies": {"favours_the_defect": "most", "chemical_potentials_from_elements_at_0_K_eV": {"H": -0.71}, "in_equilibrium_with": ["H₂ gas at 1000 K and 1 bar"]}}, "bader_charges": {"method": "Bader's partition of r²SCAN's density in our DFT code, on VASP's structures and spins, in units of e. They are usually much smaller than formal charges.", "by_the_cell's_charge": {"+1": {"guest": 0.02, "nearest_neighbours": [{"element": "S", "count": 1, "mean_charge": -0.52, "in_the_perfect_crystal": -0.94}]}, "−1": {"guest": -0.5, "nearest_neighbours": [{"element": "Cd", "count": 2, "mean_charge": 0.96, "in_the_perfect_crystal": 0.94}]}}}, "second_code": {"method": "Our DFT code repeated the stable states in r²SCAN as single points on VASP's structures and spins, with its own PAW files and its own energies of the elements. It then searched each for a lower electronic state, with the spin free and the atoms held. The structures, the band edges, any change in a larger supercell and any hydrogen-like estimate are taken from the first calculation, so those aren't checked.", "levels_above_valence_band": {"(+1/−1)": {"VASP_eV": 2.04, "dft_eV": 2.04, "difference_as_percent_of_the_gap": 0.0}}, "formation_energy_from_the_elements_in_mid_gap": {"VASP_eV": 0.5, "dft_eV": 0.49, "difference_as_percent": -1.4}, "search_by_charge": {"+1": "It found no state more than 0.05 eV lower.", "−1": "It found no state more than 0.05 eV lower."}}}, "HSE06": {"method": {"name": "HSE06 supercell at one k-point, with the atoms relaxed from where r²SCAN left them after a search in PBEsol, and corrected for its size, with r²SCAN's changes of energy in a larger supercell of 128 atoms", "program": "Our DFT code, after the semilocal runs in VASP 6.6.1, with our own scripts for the search, the relaxations and the size correction", "known_error": "As it's run here, 10 levels of interstitial hydrogen were 0.06 eV from measured ones on average, or 23% of their mean depth. The tests of the method as it's run here weren't blind: the calculation, and our rules for which values count, were refined after results on those cases had been seen, though nothing was fitted to them. With an earlier build of VASP, no larger supercell and the atoms held, a blind test passed our mark on hydrogen in eight semiconductors, whose depths were 0.09 eV from measured ones on average (20% of the mean depth)."}, "values": {"host_band_gap_eV": 2.11, "stable_charges": [1, 0], "transition_levels": [{"charges": "+1/0", "rests_on": "a hydrogen-like model with r²SCAN's band mass", "above_valence_band_eV": 2.08, "below_conduction_band_eV": 0.03, "kind": "shallow donor"}]}}, "DD-RSH-CAM": {"method": {"name": "DD-RSH-CAM supercell at one k-point, with the atoms relaxed from where r²SCAN left them after a search in PBEsol, and corrected for its size, with r²SCAN's changes of energy in a larger supercell of 128 atoms", "program": "Our DFT code, after the semilocal runs in VASP 6.6.1, with our own scripts for the search, the relaxations and the size correction", "known_error": "As it's run here, 10 levels of interstitial hydrogen were 0.18 eV from measured ones on average, or 67% of their mean depth, and mostly too deep. We count that as a miss. The tests of the method as it's run here weren't blind: the calculation, and our rules for which values count, were refined after results on those cases had been seen, though nothing was fitted to them. With an earlier build of VASP, no larger supercell and the atoms held, a blind test passed our mark on hydrogen in eight semiconductors, whose depths were 0.13 eV from measured ones on average (29% of the mean depth)."}, "values": {"host_band_gap_eV": 2.68, "stable_charges": [1, -1], "transition_levels": [{"charges": "+1/-1", "above_valence_band_eV": 2.52, "below_conduction_band_eV": 0.16}]}}}, "agreement": "The functionals r²SCAN, HSE06 and DD-RSH-CAM agree that this defect can turn positive (a donor level), but not on whether it can also turn negative (an acceptor level): in r²SCAN and DD-RSH-CAM it is stable at a charge of +1 and −1; in HSE06 at +1 and 0. A level counts here however deep it is, and needn't dope the crystal. Further charges may be stable in r²SCAN. The one level that can be compared is (+1/−1): r²SCAN and DD-RSH-CAM put it 97% and 94% of the way up their gaps, and differ by 3% of the gap. These results aren't independent: the hybrids start from r²SCAN's structures and spins, or from each other's, and try no other charge, and r²SCAN takes HSE06's band edges.", "formation_energy_from_the_elements_in_mid_gap": {"about": "The guest comes from its element at 0 K, and any atom that it replaces returns to its own, so no compound limits their chemical potentials. The Fermi level is in the middle of HSE06's gap, and each method has its own lowest charge there. The elements have r²SCAN's structures and magnetic orders in each method, but for weak moments and moves worth under 0.05 eV, and any change that r²SCAN found in a larger supercell is added in each. Unless it's noted otherwise, the r²SCAN and rev-vdW-DF2 values are VASP's, shifted by our DFT code's difference from it on single points in r²SCAN. The HSE06 value comes from the same code and supercells as its levels, with no dispersion forces. The rev-vdW-DF2 value comes from single points in VASP on r²SCAN's structures and spins, at each charge within 0.5 eV of the lowest in r²SCAN. HSE06's and rev-vdW-DF2's formation energies haven't been checked against measurements.", "r²SCAN": {"program": "VASP, shifted towards our DFT code", "charge": 1, "energy_eV": 0.49}, "HSE06": {"program": "our DFT code", "charge": 1, "energy_eV": 0.43, "by_charge_with_fermi_level_at_valence_band_top_eV": {"+1": -0.62}}, "rev-vdW-DF2": {"program": "VASP, shifted towards our DFT code", "charge": 1, "energy_eV": 0.52}, "agreement": {"on_the_sign": "they agree", "spread_eV": 0.09, "spread_as_percent_of_the_mean_size": 19}}, "explaining_quantities": {"about": "These are for the first supercell, and the charges that came out stable, except those whose energy is only an estimate. Each functional relaxes from the last one's structure, and stops once it's predicted to gain under 8 meV more (16 in r²SCAN, after its first step), so distances may be a few hundredths of an Å off its own minimum, or still the last one's. One k-point can split bonds that should be equal, by as much as 6% for a soft centre in a narrow gap, and so a splitting of that size doesn't show a real distortion. A guest's move off its site may be false too. Orbitals are Kohn–Sham ones at the supercell's one k-point, which misses the band edges, and count from that functional's own valence-band top with no correction for the cell's charge, so they aren't transition levels. The nearest atoms needn't all be bonded.", "host_band_edges_on_r²SCAN's_structure_with_the_mean_potentials_aligned": {"r²SCAN": {"valence_band_top_eV": 0.0, "conduction_band_bottom_eV": 1.53}, "HSE06": {"valence_band_top_eV": -0.39, "conduction_band_bottom_eV": 1.72}}, "host_static_permittivity_in_r²SCAN_principal_values": [9.1, 9.1, 9.1], "r²SCAN": {"moments_and_shares": "within VASP's atomic spheres", "by_charge": {"+1": {"nearest_atoms_Å": {"S": [1.35], "Cd": [2.74, 2.75, 2.76]}, "largest_move_of_a_host_atom_Å": 0.52, "the_cell's_moment_μB": 0, "highest_filled_orbital": {"eV": -0.13, "percent_on_the_guest": 0}, "lowest_empty_orbital": {"eV": 2.37, "percent_on_the_guest": 0}}, "-1": {"no_atom_moved_in_this_functional": true, "nearest_atoms_Å": {"Cd": [2.02, 2.16, 2.48, 2.51]}, "largest_move_of_a_host_atom_Å": 0.48, "the_cell's_moment_μB": 0, "highest_filled_orbital": {"eV": 0.69, "percent_on_the_guest": 26}, "lowest_empty_orbital": {"eV": 2.53, "percent_on_the_guest": 1}}}}, "HSE06": {"moments_and_shares": "Hirshfeld's and Voronoi's, in our DFT code", "by_charge": {"+1": {"nearest_atoms_Å": {"S": [1.33], "Cd": [2.75, 2.75, 2.77]}, "largest_move_of_a_host_atom_Å": 0.53, "the_cell's_moment_μB": 0, "highest_filled_orbital": {"eV": -0.16, "percent_on_the_guest": 0}, "lowest_empty_orbital": {"eV": 2.98, "percent_on_the_guest": 1}}}}, "DD-RSH-CAM": {"moments_and_shares": "Hirshfeld's and Voronoi's, in our DFT code", "by_charge": {"+1": {"nearest_atoms_Å": {"S": [1.34], "Cd": [2.75, 2.75, 2.76]}, "largest_move_of_a_host_atom_Å": 0.52, "the_cell's_moment_μB": 0, "highest_filled_orbital": {"eV": -0.18, "percent_on_the_guest": 0}, "lowest_empty_orbital": {"eV": 3.59, "percent_on_the_guest": 1}}, "-1": {"nearest_atoms_Å": {"Cd": [2.08, 2.15, 2.45, 2.49]}, "largest_move_of_a_host_atom_Å": 0.45, "the_cell's_moment_μB": 0, "highest_filled_orbital": {"eV": 0.71, "percent_on_the_guest": 38}, "lowest_empty_orbital": {"eV": 3.75, "percent_on_the_guest": 1}}}}}, "structure": {"host": {"relaxed_in": "r²SCAN", "relaxed_by": "our DFT code", "cell": {"a": 5.878}, "sites": [["Cd", "4a", 0, 0, 0], ["S", "4c", 0.25, 0.25, 0.25]], "starting_structure": "a measured one from the Crystallography Open Database"}, "defect_in_r²SCAN": {"supercell_vectors_Å": [[-8.816, 0.0, 8.816], [0.0, 8.816, 8.816], [-8.816, 8.816, 0.0]], "the_16_nearest_atoms_from_the_guest_by_charge_Å": {"+1": [["S", -0.78, 0.78, 0.78], ["Cd", 0.57, -0.56, 2.62], ["Cd", -2.63, -0.56, -0.57], ["Cd", 0.57, 2.64, -0.57], ["S", -0.98, -1.94, -1.94], ["S", 1.95, -1.94, 0.99], ["S", 1.95, 1.0, -1.95], ["Cd", 0.47, -3.42, -0.47], ["Cd", 0.47, -0.45, -3.43], ["Cd", 3.43, -0.45, -0.47], ["S", -3.95, -1.96, 1.02], ["S", -3.95, 1.02, -1.97], ["S", -1.01, -1.96, 3.96], ["S", 1.96, 3.95, 1.02], ["S", -1.02, 3.96, -1.97], ["S", 1.97, 1.01, 3.96]], "-1": [["Cd", 1.19, 1.1, 1.2], ["Cd", -1.27, 1.2, -1.27], ["Cd", 1.4, -1.5, -1.39], ["Cd", -1.41, -1.51, 1.42], ["S", 0.0, 3.01, 0.01], ["S", -3.03, -0.12, 0.05], ["S", 0.05, -0.12, -3.03], ["S", 3.07, -0.15, -0.03], ["S", -0.04, -0.16, 3.07], ["S", 0.01, -3.1, 0.02], ["S", 2.83, 2.69, 2.84], ["Cd", 1.5, 4.36, -1.48], ["Cd", -1.48, 4.37, 1.5], ["S", -2.86, 2.71, -2.85], ["Cd", 1.5, 1.38, -4.43], ["Cd", -4.43, 1.38, 1.51]]}}}, "notes": {"on all the methods": ["Charges from +1 to −1 were calculated, in a supercell of 54 atoms whose images lie 12.5 Å apart. There, at one mean-value k-point, away from Γ, VASP relaxed 40 defect structures with PBEsol, and then, with r²SCAN, the best at each charge that the defect held. A relaxation stops, often at its first step in the second functional, once it is predicted to gain under 4 meV more in the first or 8 meV in the second (16 after its first step), and that gain is counted. One that runs out of steps may have up to 50 meV left. The size correction (after Kumagai and Oba) uses a static permittivity of 9.1. Of the structures in PBEsol, 24 began from random places, at charges of +1 and −1, and seven of these came to no usable end. Where PBEsol left other forms near the best there, the lowest few were relaxed in r²SCAN too. Last, five in PBEsol began from the best structure of a nearby charge. That stage found no clearly lower state that is counted. Since the first supercell's size can decide between close structures, three more of them, at charges of +1 and −1, were relaxed in r²SCAN in a larger one too. No clearly lower state came of that.", "Only the nearest neighbours are listed, so longer bonds may be left out.", "Every value leaves out spin–orbit coupling, which in r²SCAN narrows the host's gap by 0.02 eV (1%).", "The host was relaxed with its symmetry kept. On a coarser k-mesh that both codes took, VASP's gap with the supercell's PAW files differs from our DFT code's in HSE06 by −0.006 eV (−0.3%), and in DD-RSH-CAM by +0.008 eV (+0.3%).", "DD-RSH-CAM's share of exact exchange comes from the electronic permittivity in r²SCAN, and wasn't made self-consistent. Fitted to the screening in the random-phase approximation on r²SCAN's bands, its inverse range is 1.23 Å⁻¹.", "The search can still miss a lower structure. In 91 settled defects of a random sample, twelve further random starting structures at each charge that they held lowered the least energy at some Fermi level by over 0.1 eV in 11, in r²SCAN's first supercell. The median of those falls was 0.4 eV (17% of the gap), and the largest 1.9 eV. Counting unstable charges too, 27 of 424 states fell by over 0.1 eV. This record's values include no such further random structures.", "To scale any error here, 0.1 eV is 4.7% of this crystal's gap in HSE06. The tests and other runs of ours that the methods' notes cite mostly used earlier builds of the programs."], "on r²SCAN": ["Aligned by the mean electrostatic potential, HSE06's valence-band top lies 0.39 eV below r²SCAN's, and its conduction-band bottom 0.19 eV above r²SCAN's, whose gap is 1.53 eV with the supercell's settings. Unless it is said below, a deep level stays put while those edges move, so its depth changes by that edge's shift.", "With r²SCAN, VASP also relaxed the states that are stable or nearly so in a larger supercell, of 128 atoms whose images lie 16.6 Å apart, and corrected them likewise. That changed their energies by 0.00 eV at +1, −0.01 eV at 0 and −0.06 eV at −1. The results include those changes, while the structures are the first cell's. Any other charge takes the change of the nearest one that was repeated. Counting from the valence-band top, the first cell alone gave (+1/−1) at 2.08 eV.", "The level (+1/−1) takes more than one electron at once, but there the charge 0 lies 0.04 eV higher by a hydrogen-like estimate, so near that a negative U isn't shown.", "At a charge of +1, it has 1 S at 1.35 Å. At a charge of −1, it has 2 Cd at 2.02 to 2.16 Å.", "H₂ is taken as no richer than at 1000 K and 1 bar, and all else is at 0 K. ", "The level (+1/−1) lies so near the conduction-band bottom that the charge −1 may not be stable.", "The chemical potentials rest on energies at 0 K in r²SCAN, by our DFT code, of the elements, the host and any competing phases, each relaxed within its symmetry and searched for lower magnetic states in small cells. Those phases were picked from lists of known and predicted crystals by earlier calculations and learned potentials' estimates, so one may have been missed. Unmeasured cells that seem to be only the host with a little of the guest weren't counted."], "on HSE06": ["Our DFT code then relaxed the perfect cell and three of the defect's structures in HSE06, on the same lattice. The perfect cell's atoms hardly moved. The valence-band top is the perfect cell's highest level, moved by HSE06's step from its k-point to the true top, and the gap of 2.1 eV is HSE06's by our DFT code.", "At each structure's end our DFT code searched for a lower electronic state, with the net spin free. The atoms were held in that search, so it can miss a state that is lower only once they have moved. For the states that count it found none more than 0.03 eV lower.", "With r²SCAN, VASP also relaxed the states that are stable or nearly so in a larger supercell, of 128 atoms whose images lie 16.6 Å apart, and corrected them likewise. That changed their energies by 0.00 eV at +1, −0.01 eV at 0 and −0.06 eV at −1. HSE06 wasn't run in that cell, and its energies at those charges are given the same changes. Any other charge takes the change of the nearest one that was repeated.", "As the Fermi level rises through the gap, the defect's charge goes from +1 to 0. (+1/0) is shallow: no deeper state of its electron was found, and a hydrogen-like model with a calculated band mass of 0.17 free-electron masses binds it by roughly 0.027 eV. No negative state was found to be stable in the gap (though the crossing (+1/−1) lies only 0.04 eV inside the conduction band).", "Counting from the valence-band top, the study from r²SCAN's energies, in the same gap, has (+1/−1) at 2.04 eV.", "At a charge of +1, it has 1 S at 1.33 Å.", "At a charge of −1 it can rearrange, but the best such structure that was found misses being stable by 0.10 eV where it comes nearest: it has 3 Cd at 2.05 to 2.47 Å.", "The defect's own relaxation in HSE06 gained 0.00 eV at +1, 0.02 eV at 0 and 0.01 eV at −1.", "From H₂ gas at 1000 K and 1 bar, whatever else that would form, H⁺ costs 0.09 eV with the Fermi level at the valence-band top.", "A shallow level's depth isn't the hybrid's own, since the model takes the mass and permittivity that the study in r²SCAN used."], "on DD-RSH-CAM": ["Our DFT code then relaxed the perfect cell and three of the defect's structures in DD-RSH-CAM, on the same lattice. The perfect cell's atoms hardly moved. The valence-band top is the perfect cell's highest level, moved by DD-RSH-CAM's step from its k-point to the true top, and the gap of 2.7 eV is DD-RSH-CAM's by our DFT code. DD-RSH-CAM's share of exact exchange falls from 100% at short range to 18% at long range, which is the inverse of the crystal's electronic permittivity, and is half way between at 0.4 Å.", "At each structure's end our DFT code searched for a lower electronic state, with the net spin free. The atoms were held in that search, so it can miss a state that is lower only once they have moved. For the states that count it found none more than 0.03 eV lower.", "With r²SCAN, VASP also relaxed the states that are stable or nearly so in a larger supercell, of 128 atoms whose images lie 16.6 Å apart, and corrected them likewise. That changed their energies by 0.00 eV at +1, −0.01 eV at 0 and −0.06 eV at −1. DD-RSH-CAM wasn't run in that cell, and its energies at those charges are given the same changes. Any other charge takes the change of the nearest one that was repeated.", "As the Fermi level rises through the gap, the defect's charge goes from +1 to −1. (+1/−1) lies 2.52 eV above the valence-band top and 0.16 eV below the conduction-band bottom. It takes more than one electron at once (negative U), and there the charge 0 lies 0.14 eV higher by a hydrogen-like estimate.", "Counting from the valence-band top, the study from r²SCAN's energies, in HSE06's gap of 2.1 eV, has (+1/−1) at 2.04 eV. That puts (+1/−1) 0.06 eV below HSE06's conduction-band bottom.", "At a charge of +1, it has 1 S at 1.34 Å. At a charge of −1, it has 4 Cd at 2.08 to 2.49 Å.", "The defect's own relaxation in DD-RSH-CAM gained 0.00 eV at +1, 0.04 eV at 0 and 0.01 eV at −1.", "From H₂ gas at 1000 K and 1 bar, whatever else that would form, H⁺ costs −0.27 eV with the Fermi level at the valence-band top."]}, "run_times": ["HSE06 single point, with a search for lower states, in our DFT code (54 atoms): 501 s on 8 vCPUs (Intel Xeon).", "HSE06 relaxation, with a search for lower states, in our DFT code, 4 runs (54 to 55 atoms): 304 to 581 s each on 8 vCPUs (AMD EPYC, Intel Xeon).", "HSE06 band edges of the host in our DFT code (2 atoms): 53 s on 16 vCPUs (Intel Xeon).", "DD-RSH-CAM single point, with a search for lower states, in our DFT code (54 atoms): 766 s on 8 vCPUs (Intel Xeon).", "DD-RSH-CAM relaxation, with a search for lower states, in our DFT code, 4 runs (54 to 55 atoms): 274 to 2,228 s each on 8 vCPUs (Intel Xeon).", "DD-RSH-CAM band edges of the host in our DFT code (2 atoms): 75 s on 16 vCPUs (Intel Xeon).", "HSE06 single point of a reference in our DFT code (2 atoms): 5 s on 8 vCPUs (AMD EPYC).", "DD-RSH-CAM single point of a reference in our DFT code (2 atoms): 10 s on 8 vCPUs (Intel Xeon).", "r²SCAN single point, with a search for lower states, in our DFT code, 3 runs (54 to 55 atoms): 109 to 161 s each on 8 vCPUs (Intel Xeon).", "r²SCAN single point of a reference in our DFT code (2 atoms): 4 s on 8 vCPUs (AMD EPYC)."]}